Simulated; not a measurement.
{"formula": "BaSr2Mn2Si4O14", "space_group": "C2", "property": "electronic permittivity and Born charges", "method": {"name": "HSE06 perturbation theory, with the ions held, on the structure from r²SCAN+U (U = 1.7 eV on Mn), in its magnetic order", "program": "dft", "known_error": "In our tests of HSE06 on 15 magnetic insulators, beside four in which it gave no value or didn't finish, the electronic permittivity was typically 6% from the measured one, and no crystal's mean error was much over 10%, except in two compounds of Eu, whose values were 20 and 51% too high."}, "notes": ["The indices and the reflectance, at normal incidence, hold well below the gap and above the vibrations, and the polarisability is by Clausius and Mossotti's relation. A single permittivity is a mean over directions, and the single index and the reflectance follow from the mean electronic permittivity. The principal indices are listed lowest first, and the birefringence is their spread.", "Tensors have x along a and y in the plane of a and b, and a Born tensor is that of the atom at its site's listed position, with a row for each direction of the field. An element's sites are numbered in the structure's order.", "The structure's stability wasn't tested in HSE06.", "The remaining notes are on the crystal's structure and ground state.", "In our tests on oxides, the gap in r²SCAN with a U missed measured ones by 0.5 eV on average, and was about as often too wide as too narrow.", "r²SCAN+U can choose the wrong magnetic order, or give one to a crystal that really has none."], "caution": "The crystal's structure or ground state is in some doubt; see the notes after the results.", "structure": {"cell": {"a": 14.665, "b": 7.789, "c": 5.165, "beta": 93.33}, "sites": [["Ba", "2a", 0, 0.0032, 0], ["Sr", "4c", 0.2039, 0.3246, 0.9814], ["Mn", "2a", 0, 0.53, 0], ["Mn", "2b", 0, 0.3366, 0.5], ["Si", "4c", 0.1309, 0.6532, 0.462], ["Si", "4c", 0.1742, 0.0303, 0.5141], ["O", "4c", 0.0599, 0.3533, 0.1929], ["O", "4c", 0.0621, 0.7055, 0.221], ["O", "4c", 0.0966, 0.146, 0.6347], ["O", "4c", 0.099, 0.5141, 0.6688], ["O", "4c", 0.1623, 0.8306, 0.6236], ["O", "4c", 0.184, 0.0348, 0.2088], ["O", "4c", 0.2272, 0.5886, 0.3301]], "relaxed_in": "r²SCAN+U (U = 1.7 eV on Mn)", "starting_structure": "a measured one from the Crystallography Open Database"}, "values": {"electronic_permittivity": 3.17, "refractive_index": 1.78, "principal_refractive_indices": [1.746, 1.758, 1.837], "birefringence": 0.091, "reflectance_below_the_gap": 0.079, "electronic_polarisability_Å3_per_formula_unit": 29.5, "electronic_permittivity_tensor": [[3.05, 0, -0.02], [0, 3.09, 0], [-0.02, 0, 3.37]], "born_charges_e": [{"site": "Ba", "mean": 2.74, "tensor": [[2.53, 0, -0.07], [0, 3.14, 0], [-0.01, 0, 2.54]]}, {"site": "Sr", "mean": 2.56, "tensor": [[2.73, 0.06, -0.12], [-0.05, 2.39, 0.01], [-0.09, -0.06, 2.56]]}, {"site": "Mn1", "mean": 3.0, "tensor": [[2.14, 0, 0.31], [0, 2.83, 0], [0.82, 0, 4.03]]}, {"site": "Mn2", "mean": 3.24, "tensor": [[2.93, 0, -0.24], [0, 2.65, 0], [-1.12, 0, 4.13]]}, {"site": "Si1", "mean": 3.35, "tensor": [[3.56, 0.33, -0.01], [0.48, 3.32, 0.26], [0.26, -0.28, 3.17]]}, {"site": "Si2", "mean": 3.2, "tensor": [[3.3, -0.11, -0.02], [-0.19, 3.32, 0.06], [-0.09, 0.23, 2.98]]}, {"site": "O1", "mean": -2.09, "tensor": [[-1.73, 0.19, 0.51], [0.23, -1.56, 0.24], [0.59, 0.71, -2.98]]}, {"site": "O2", "mean": -1.92, "tensor": [[-1.64, -0.23, -0.69], [-0.31, -2.0, -0.3], [-0.69, -0.11, -2.11]]}, {"site": "O3", "mean": -1.95, "tensor": [[-2.16, 0.55, 0.22], [0.62, -2.0, -0.06], [0.21, -0.08, -1.7]]}, {"site": "O4", "mean": -1.88, "tensor": [[-1.85, -0.44, 0.21], [-0.38, -1.76, 0.32], [0.12, 0.36, -2.03]]}, {"site": "O5", "mean": -1.93, "tensor": [[-1.41, -0.3, -0.15], [-0.37, -2.86, -0.16], [-0.18, -0.16, -1.53]]}, {"site": "O6", "mean": -1.88, "tensor": [[-1.8, 0.14, 0.07], [0.11, -1.7, 0.09], [0.11, 0, -2.14]]}, {"site": "O7", "mean": -1.95, "tensor": [[-2.81, 0.3, -0.02], [0.23, -1.46, 0.01], [-0.07, 0.11, -1.58]]}]}, "measured": ["Measured: refractive index 1.814 (taikanite, at 589 nm, greatest principal value).", "Measured: refractive index 1.775 (taikanite, at 589 nm, least principal value).", "Measured: refractive index 1.792 (taikanite, at 589 nm, middle principal value)."], "ground_state": {"method": "r²SCAN+U", "program": "dft", "energy_above_hull_meV_per_atom": 0, "magnetic_order": "ferromagnetic", "kind_of_order_is_decided_in_this_method": false}, "notes_on_the_results": {"notes": ["The remaining notes are on the crystal's structure and ground state.", "The magnetic order is undecided, since the lowest states are too close to rank with confidence."]}, "run_times": {"this_property": ["HSE06 single point (23 atoms, 18 k-points, spin-polarised): 2.9 min on 16 vCPUs (AMD EPYC).", "HSE06 DFPT permittivity and Born charges with their ground state (23 atoms, 18 k-points, spin-polarised): 14 min on 32 vCPUs (AMD EPYC).", "Together these used 8.5 vCPU-hours."]}}